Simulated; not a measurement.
{"material": "amorphous Bi₁₆Nb₁₅Te₆₉ oxide", "family": "optical oxide films and glasses", "design": {"base": "Te", "second": "Bi", "second_percent": 16, "third": "Nb", "third_percent": 15, "fourth": null, "fourth_percent": 0}, "nominal_atomic_percent": {"Bi": 5.34, "Nb": 5.01, "O": 66.61, "Te": 23.04}, "method": "One cell of this glass, which learned potentials quenched from the melt and DFT then relaxed. One cell's values scatter about the glass's. Springs kept the hot anions from pairing. So fast a quench leaves more disorder than a real glass has, and the composition may really crystallise or unmix. VASP then calculated the cells in r²SCAN+rVV10 at one k-point, without spin. A cell counts as relaxed if no force is over 0.15 eV/Å. A learned potential proposes how the ions follow a strain or a field, and directions in which it slides are pinned. That can leave one cell's modulus a fifth too high. The moduli are Voigt's averages, an upper bound. Neighbours are counted within 1.32 times the cation's usual distance to its three nearest anions, and their means are over the cations. The mean bond length averages each kind of bond's median. The formation energy is from the elements' crystals and molecules, whose runs had their own cutoff and k-meshes, with no correction. The electrons' responses are plain r²SCAN's. ε∞ and the Born charges are from our DFT code, by perturbation theory on a 3×3×3 mesh, and the ions' part of κ from its r²SCAN+rVV10 forces at one k-point. For the charges and the ions' part, our DFT code first relaxed each cell's atoms and volume again, in r²SCAN+rVV10. ε∞, the other values and any relaxed structure shown are of the cells as VASP had relaxed them. The spectrum is VASP's, of independent electrons on a 2×2×2 mesh, with the empty bands raised by HSE06's shift. Tauc's line is fitted where α is 30,000 to 200,000 per cm, and no gap is given where it ends well below the cells' lowest transitions. The index is at 633 nm, from our DFT code's ε∞, with that spectrum's dispersion.", "check_against_measurements": {"summary": "Against measurements on dense films and bulk glasses of oxides and oxynitrides, this method's mean error, and its root-mean-square error in a change, were: density 1% low and 5% (45 cases); Young's modulus 18% low and 21% (29 cases); index 1% high and 3% (34 cases); dielectric constant κ 3% low and 37% (76 cases); Tauc gap 13% low and 23% (31 cases, and 1 with no value). Over amorphous materials of all sorts, they were 1% high and 2% for 50 bond lengths, and 1% high and 13% for 53 coordination numbers. No formation energy or thermal conductivity was compared. Those cases had ε∞, the Born charges and the forces from VASP, so the index and κ with our DFT code's haven't been compared with measurements.", "properties": {"density": {"bar": "met", "least_change_taken_as_resolved": "12%"}, "Young's modulus": {"bar": "missed, with an error in a change of 21% (23% among films), against a bar of 11% and 64% for predicting no change", "least_change_taken_as_resolved": "26%"}, "refractive index": {"bar": "missed, with an error in a change of 4.1% among films, against a bar of 3.5% and 19% for predicting no change", "least_change_taken_as_resolved": "7%"}, "dielectric constant κ": {"bar": "missed, with an error in a change of 37% (45% among films), against a bar of 15% and 90% for predicting no change", "least_change_taken_as_resolved": "57%"}, "Tauc gap": {"bar": "missed, with an error in a change of 23%, against a bar of 9% and 39% for predicting no change", "least_change_taken_as_resolved": "26%"}, "mean bond length": {"bar": "missed, with an error in a change of 2.7% among films, against a bar of 2% and 22% for predicting no change", "least_change_taken_as_resolved": "4%"}, "mean coordination number": {"bar": "missed, with an error in a change of 13% (15% among films), against a bar of 10% and 69% for predicting no change", "least_change_taken_as_resolved": "17%"}}}, "doubts": ["Our DFT code's relaxation rearranged it, moving an atom by 1.5 Å, so the ions' part of its κ is of a different structure from its other values."], "atoms_in_the_cell": {"Bi": 5, "Nb": 5, "O": 64, "Te": 22}, "density_g_per_cm3": 5.983, "youngs_modulus_gpa": 50.668, "mean_coordination": 4.438, "mean_bond_length_angstrom": 2.035, "formation_energy_ev_per_atom": -1.45, "static_dielectric_constant": 26.102, "refractive_index": 2.26, "tauc_gap_ev": 3.551, "bulk_modulus_gpa": 35.938, "shear_modulus_gpa": 20.026, "electronic_dielectric_constant": 4.807, "hse06_gap_between_levels_at_gamma_ev": 3.808, "failures": [], "structure_from_the_learned_potential": {"cubic_cell_side_angstrom": 11.318, "positions_angstrom": {"Bi": [[7.264, 11.217, 8.465], [1.303, 8.554, 8.977], [2.385, 8.108, 2.002], [10.899, 5.394, 0.094], [6.994, 7.908, 0.684]], "Nb": [[3.802, 3.874, 7.812], [2.749, 0.506, 7.939], [9.447, 0.125, 4.064], [4.357, 9.208, 7.737], [10.491, 11.249, 7.236]], "O": [[4.871, 4.978, 3.433], [2.069, 0.653, 3.659], [6.147, 10.025, 2.157], [10.418, 3.211, 10.536], [8.618, 9.637, 4.295], [1.009, 9.605, 2.882], [10.997, 0.335, 11.142], [3.834, 7.847, 8.906], [8.131, 5.853, 3.774], [2.002, 9.51, 0.333], [6.891, 5.828, 1.241], [1.913, 3.855, 7.32], [7.682, 5.093, 7.894], [10.602, 1.393, 3.239], [7.782, 0.806, 3.196], [4.495, 11.045, 8.389], [4.828, 2.819, 6.525], [8.687, 10.029, 7.027], [9.173, 5.513, 9.984], [3.803, 5.363, 6.506], [9.21, 0.858, 5.668], [9.084, 7.803, 1.133], [3.303, 2.163, 8.723], [4.894, 1.222, 4.297], [6.294, 0.148, 6.474], [6.218, 1.527, 10.093], [6.697, 6.776, 10.137], [5.472, 4.096, 8.953], [0.601, 6.863, 2.167], [6.902, 4.219, 5.411], [8.433, 7.582, 8.057], [5.586, 7.775, 3.423], [0.782, 0.905, 7.467], [1.583, 7.085, 7.339], [4.021, 4.725, 0.625], [8.28, 9.674, 10.727], [2.514, 9.855, 7.46], [10.801, 7.496, 9.659], [9.389, 4.504, 1.656], [1.33, 3.903, 0.759], [10.821, 5.457, 4.346], [2.232, 6.824, 11.22], [9.303, 10.561, 1.839], [10.281, 3.672, 7.481], [3.248, 6.908, 4.556], [6.256, 8.995, 8.395], [0.838, 2.972, 5.017], [1.91, 11.254, 9.704], [5.93, 1.795, 1.506], [7.282, 2.258, 7.628], [11.134, 9.686, 7.918], [3.152, 5.05, 9.278], [9.24, 3.337, 4.409], [9.445, 0.662, 8.518], [9.736, 7.559, 5.712], [3.623, 9.754, 3.347], [11.132, 10.669, 5.065], [0.944, 7.683, 4.789], [8.563, 1.81, 0.659], [3.013, 0.844, 6.112], [0.415, 5.102, 9.251], [3.201, 2.62, 2.333], [4.043, 0.182, 0.12], [4.72, 8.676, 6.04]], "Te": [[9.861, 9.432, 0.384], [4.827, 1.946, 11.263], [3.866, 6.215, 10.55], [8.636, 4.871, 5.463], [7.355, 0.332, 1.391], [1.918, 6.095, 5.812], [7.316, 3.569, 9.003], [10.054, 6.182, 8.468], [6.341, 1.885, 5.697], [10.457, 1.972, 0.636], [6.655, 7.0, 8.308], [2.696, 4.398, 1.959], [0.421, 3.278, 8.538], [2.023, 0.063, 0.244], [10.745, 7.264, 3.704], [1.66, 10.255, 4.547], [5.412, 9.667, 3.897], [5.09, 6.258, 4.731], [11.044, 3.334, 3.621], [7.641, 4.559, 2.355], [8.217, 8.632, 5.885], [3.155, 2.024, 4.503]]}}, "structure_relaxed_by_dft": {"cubic_cell_side_angstrom": 11.402, "positions_angstrom": {"Bi": [[7.342, 11.391, 8.461], [1.321, 8.619, 9.038], [2.416, 8.224, 1.969], [10.934, 5.353, 0.084], [7.138, 7.918, 0.827]], "Nb": [[3.824, 3.922, 7.86], [2.769, 0.515, 7.972], [9.493, 0.099, 4.052], [4.37, 9.291, 7.835], [10.591, 11.291, 7.238]], "O": [[4.862, 5.092, 3.494], [2.077, 0.646, 3.704], [6.128, 10.132, 2.199], [10.464, 3.223, 10.628], [8.632, 9.694, 4.319], [1.029, 9.664, 2.93], [11.146, 0.382, 11.235], [3.878, 7.942, 9.051], [8.26, 5.841, 3.743], [1.944, 9.635, 0.317], [7.012, 5.784, 1.236], [1.908, 3.947, 7.385], [7.768, 5.174, 7.922], [10.67, 1.381, 3.272], [7.854, 0.8, 3.156], [4.515, 11.155, 8.41], [4.861, 2.852, 6.557], [8.751, 10.101, 7.041], [9.207, 5.582, 10.063], [3.827, 5.381, 6.527], [9.272, 0.813, 5.667], [9.284, 7.763, 1.188], [3.31, 2.204, 8.728], [4.914, 1.268, 4.324], [6.329, 0.219, 6.502], [6.253, 1.431, 10.144], [6.702, 6.984, 10.31], [5.521, 4.144, 8.971], [0.679, 6.927, 2.23], [7.01, 4.266, 5.421], [8.518, 7.715, 8.267], [5.613, 7.866, 3.507], [0.797, 0.849, 7.469], [1.683, 7.158, 7.406], [3.983, 4.739, 0.613], [8.351, 9.596, 10.937], [2.532, 9.928, 7.536], [10.894, 7.554, 9.775], [9.433, 4.4, 1.652], [1.316, 3.881, 0.768], [10.931, 5.5, 4.345], [2.272, 6.878, 11.304], [9.432, 10.543, 1.897], [10.358, 3.769, 7.464], [3.276, 7.025, 4.664], [6.314, 9.154, 8.509], [0.815, 2.925, 5.089], [1.922, 11.366, 9.752], [5.986, 1.721, 1.448], [7.335, 2.329, 7.64], [11.218, 9.719, 7.94], [3.182, 5.097, 9.338], [9.349, 3.355, 4.468], [9.55, 0.675, 8.504], [9.728, 7.598, 5.75], [3.633, 9.816, 3.413], [11.211, 10.72, 5.073], [0.926, 7.743, 4.889], [8.637, 1.663, 0.55], [3.045, 0.862, 6.144], [0.357, 5.126, 9.327], [3.21, 2.642, 2.364], [4.03, 0.191, 0.078], [4.792, 8.738, 6.164]], "Te": [[9.966, 9.419, 0.453], [4.877, 1.896, 11.288], [3.885, 6.235, 10.632], [8.736, 4.913, 5.471], [7.383, 0.289, 1.381], [1.938, 6.18, 5.864], [7.376, 3.673, 8.984], [10.072, 6.315, 8.572], [6.355, 1.943, 5.717], [10.498, 1.985, 0.638], [6.719, 7.227, 8.489], [2.672, 4.399, 1.953], [0.394, 3.36, 8.526], [1.977, 0.104, 0.202], [10.877, 7.296, 3.736], [1.657, 10.333, 4.582], [5.425, 9.755, 3.932], [5.1, 6.334, 4.811], [11.137, 3.292, 3.682], [7.712, 4.53, 2.388], [8.259, 8.716, 5.907], [3.164, 2.023, 4.526]]}}, "run_times": ["r²SCAN response to a field in our DFT code, 8 runs (96 to 99 atoms): 32 to 36 s each on one H100.", "r²SCAN+rVV10 relaxation in our DFT code, 4 runs (96 to 99 atoms): 103 to 310 s each on 8 vCPUs (AMD EPYC, Intel Xeon).", "r²SCAN+rVV10 force constants in our DFT code, along moves proposed by the learned potential PET-MAD-S 1.6, 4 runs (96 to 99 atoms): 215 to 488 s each on 8 vCPUs (AMD EPYC, Intel Xeon)."]}